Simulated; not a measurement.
{"formula": "Rb3CoO4", "space_group": "Imm2", "property": "Bader charges", "method": {"name": "r²SCAN+U (U = 2.3 eV on Co), with Bader's analysis of the density", "program": "our DFT code", "known_error": "In our tests on over 100 crystals, our DFT code's and VASP's mean charges of an element differed by 0.01 e in the median, and by about 0.3 e at most, in perchlorates, where our DFT code's match a calculation with all the electrons."}, "notes": ["A Bader charge is not an oxidation state: in a salt it's usually smaller, and in an alloy it also counts how the atoms share the space.", "Our own script averages the atoms' charges, and gives any maximum of the density on a bond between two like atoms of a non-metal or metalloid to those atoms.", "The remaining notes are on the crystal's structure and ground state.", "In a compound of low-spin Fe, Co or Ni without moments, the gap in r²SCAN+U can be too wide as well as too narrow."], "caution": "The crystal's structure or ground state is in some doubt; see the notes after the results.", "values": {"mean_charges_e": {"Rb": 0.86, "Co": 1.62, "O": -1.05}, "mean_basin_volumes_Å3": {"Rb": 26.7, "Co": 8.3, "O": 18.1}}, "structure": {"cell": {"a": 6.016, "b": 8.407, "c": 6.353}, "sites": [["Rb", "2a", 0, 0, 0], ["Rb", "4d", 0, 0.2393, 0.4743], ["Co", "2b", 0, 0.5, 0.0298], ["O", "4c", 0.2751, 0, 0.6875], ["O", "4d", 0, 0.3328, 0.8834]], "relaxed_in": "r²SCAN+U (U = 2.3 eV on Co)", "starting_structure": "a calculated one from the Alexandria database"}, "ground_state": {"method": "r²SCAN+U", "program": "our DFT code", "energy_above_hull_meV_per_atom": 101, "magnetic_order": "none"}, "notes_on_the_results": {"notes": ["The remaining notes are on the crystal's structure and ground state.", "The crystal's relaxation began in space group C2 with 8 atoms in the primitive cell, and ended within 0.03 Å of the higher symmetry of space group Imm2.", "Another structure of this formula, one built by analogy with a form of K₃CoO₄, in space group Pnma, lies 63 meV per atom below the crystal."]}, "run_times": {"this_property": ["Our DFT code, r²SCAN+U single point with Bader charges (8 atoms, 6×6×6 k-mesh): 27 s on 4 vCPUs (Intel Xeon)."]}}